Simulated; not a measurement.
{"formula": "La4RhIrTe2", "space_group": "P2/m", "property": "orbital make-up of the electronic states", "method": {"name": "r²SCAN+rVV10, with Löwdin's projections of the states", "program": "our DFT code", "known_error": "In our tests on 61 crystals, our DFT code and VASP agreed within 0.05 eV on a centre and 1 point on a share nine times in ten, but another choice of orbitals often changes a share by 10 to 60% of itself, and typically moves a centre by 0.1 eV, or by 0.3 for an early metal's d and 0.7 for a metal's p."}, "notes": ["Our DFT code projects the states on free atoms' orbitals, made orthogonal by Löwdin's method, and our own script averages over energy, so counts and shares are approximate.", "A shell's centre is the mean energy of the middle 80% of its filled states, over all its element's atoms, and its marks are the means around their 10% and 90% points. Its count includes its share of the bonds, so a formally empty shell has one too.", "Energies are from the Fermi level, and states are counted down to −12 eV, or −17 for La 5d, Te 5s and Te 5p. A shell may have gaps between its marks, so its centre is a mean and needn't be a level. Weight in a distant band can pull a mark far out, and the centre too.", "Densities of states are of both spins, and are converged to about 5%, except beside narrow peaks and in dips. Those at the Fermi level are averaged over about 0.1 eV, so beside a steep edge they take in its tail.", "The rest of the states lies in shells that aren't named, such as most elements' outer s, or in no orbital, as between the atoms. Most metals' empty p shells aren't projected on, so their neighbours' counts and shares take in part of that weight.", "The d shell of La is wide enough to take in part of the neighbours' states, so its weight in the filled states and at the Fermi level can be too high.", "The f shell of La is empty in the free atom, so its count is mixed in from other states, and its weight in the filled states and at the Fermi level depends much on the projection.", "These states are calculated without spin–orbit coupling, which would split Ir 5d and Te 5p."], "structure": {"cell": {"a": 7.379, "b": 4.272, "c": 7.968, "beta": 108.01}, "sites": [["La", "2m", 0.2642, 0, 0.7903], ["La", "2n", 0.2384, 0.5, 0.2095], ["Rh", "1a", 0, 0, 0], ["Ir", "1e", 0.5, 0.5, 0], ["Te", "1f", 0, 0.5, 0.5], ["Te", "1g", 0.5, 0, 0.5]], "relaxed_in": "r²SCAN+rVV10", "starting_structure": "a calculated one from the Alexandria database"}, "values": {"filled_shells": {"La 5d": {"electrons_per_atom": 2.0, "centre_eV": -2.63, "lower_mark_eV": -5.1, "upper_mark_eV": -0.4}, "La 4f": {"electrons_per_atom": 0.2, "centre_eV": -2.14, "lower_mark_eV": -3.1, "upper_mark_eV": -0.8}, "Rh 4d": {"electrons_per_atom": 8.4, "centre_eV": -2.31, "lower_mark_eV": -3.1, "upper_mark_eV": -1.9}, "Ir 5d": {"electrons_per_atom": 8.1, "centre_eV": -2.5, "lower_mark_eV": -3.3, "upper_mark_eV": -2.0}, "Te 5s": {"electrons_per_atom": 1.6, "centre_eV": -11.36, "lower_mark_eV": -11.6, "upper_mark_eV": -10.9}, "Te 5p": {"electrons_per_atom": 4.4, "centre_eV": -3.04, "lower_mark_eV": -4.1, "upper_mark_eV": -1.8}}, "states_at_the_fermi_level_per_eV_per_atom": 0.66, "mean_states_per_eV_per_atom_in_ranges_from_the_fermi_level": {"−1.5 to 0 eV": 0.24, "−0.3 to 0 eV": 0.5, "0 to 0.3 eV": 0.73, "0 to 1.5 eV": 0.83}, "shares_at_the_fermi_level_percent": {"La 5d": 65, "Te 5p": 7, "La 4f": 6, "Rh 4d": 2, "Ir 5d": 2, "Te 5s": 1, "the rest": 18}, "states_at_the_fermi_level_per_eV_per_atom_of_its_element": {"La 5d": 0.86, "La 4f": 0.077, "Rh 4d": 0.095, "Ir 5d": 0.081, "Te 5s": 0.014, "Te 5p": 0.17}}, "ground_state": {"method": "r²SCAN+rVV10", "program": "our DFT code", "energy_above_hull_meV_per_atom": 48, "magnetic_order": "none"}, "notes_on_the_results": {"notes": ["Within 1.5 eV of the Fermi level the density of states, per eV and atom and averaged over about 0.1 eV, is highest (1.60) at +1.30 eV. It stays above half of that from +1.07 to +1.43 eV. Within 1.5 eV of the Fermi level it is lowest (0.010) at −1.05 eV."]}, "run_times": {"this_property": ["Our DFT code, r²SCAN+rVV10 single point with density of states (8 atoms, 200 k-points, 1,350-point k-mesh for the density of states): 45 s on 16 vCPUs (AMD EPYC)."]}}